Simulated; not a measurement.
{"formula": "Ge(NH3)2F4", "space_group": "P2_1/c", "property": "refractive index and optical absorption", "method": {"name": "r²SCAN+rVV10 by independent particles, moved to HSE06's gap, without excitons, local fields, phonons or spin–orbit coupling", "program": "dft", "known_error": "In our tests on three crystals of molecules or rare-gas atoms the refractive index was 6 to 9% too high, partly because their relaxed cells are denser than the measured ones."}, "notes": ["The onsets rest on HSE06's gap, which is too narrow in such crystals, and leave out excitons, which lower a real edge and so take back much of that error, or reverse it. In our two tests, that gap lay 0.3 and 0.4 eV above the measured edge of absorption.", "The remaining notes are on the crystal's structure and ground state.", "In a crystal of molecules, the gap in r²SCAN+rVV10 was typically 35 to 45% narrower than by G₀W₀ in our tests."], "values": {"refractive_index_at_long_wavelengths": 1.45, "electronic_permittivity": 2.11, "refractive_index_at_589_nm": 1.46, "refractive_index_at_589_nm_by_polarisation": {"at 34° from c": 1.45, "at 25° from a": 1.46, "along b": 1.47}, "birefringence_at_long_wavelengths": 0.015, "birefringence_at_589_nm": 0.014, "abbe_number": 95, "onset_of_direct_absorption_at_1_per_μm_eV": 8.15, "onset_above_band_gap_eV": 0.09, "onset_of_direct_absorption_at_10_per_μm_eV": 9.03, "direct_absorption_at_589_nm_per_μm": 0, "efficiency_of_an_ideal_solar_cell_0.5_μm_thick_by_direct_absorption_percent": 0.0}, "structure": {"cell": {"a": 5.044, "b": 7.233, "c": 6.466, "beta": 98.59}, "sites": [["Ge", "2a", 0, 0, 0], ["N", "4e", 0.2485, 0.0412, 0.2586], ["H", "4e", 0.2056, 0.5534, 0.8666], ["H", "4e", 0.232, 0.1727, 0.3134], ["H", "4e", 0.4403, 0.0194, 0.2294], ["F", "4e", 0.1186, 0.736, 0.5026], ["F", "4e", 0.2567, 0.073, 0.8471]], "relaxed_in": "r²SCAN+rVV10", "starting_structure": "a guess, made by putting other elements into another crystal's structure, and relaxing or resizing it with learned potentials"}, "ground_state": {"method": "r²SCAN+rVV10", "program": "dft", "energy_above_hull_meV_per_atom": 0, "magnetic_order": "none"}, "notes_on_the_results": {"notes": ["Every transition is moved up by 1.43 eV, which makes the least direct gap 8.12 eV, as in HSE06. The band gap in HSE06 is 8.05 eV, and without phonons nothing is absorbed between the two.", "The transition across r²SCAN+rVV10's least direct gap, at Γ, is allowed: its Kane energy 2|p|²/m is 2.57 eV, as a mean over polarisations.", "Some polarisation reaches 1 per μm at 8.12 eV, and at 8.70 eV all of them do, a spread of 0.58 eV. The first polarisation lies at 38° from c and the last along b, 90° apart.", "Up to 15 eV, the mean ε₂, smoothed by 0.1 eV, has peaks of 1.2 at 10.1 eV and 2.6 at 13.3 eV."]}, "run_times": {"this_property": ["HSE06 single point with band energies (26 atoms, 24 k-points, bands at 5 k-points): 22 s on 16 vCPUs (Intel Xeon).", "r²SCAN+rVV10 single point with independent-particle optics (26 atoms, 84 k-points, 125 bands, k·p interpolation between the k-points): 28 s on 16 vCPUs (Intel Xeon).", "r²SCAN+rVV10 single point with independent-particle optics (26 atoms, 84 k-points, 1 k-point for the optics, 47 empty bands): 12 s on 16 vCPUs (Intel Xeon).", "Together these used 17 vCPU-minutes."]}}